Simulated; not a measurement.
{"series": "W on Al's site in different crystals, at a charge of +3, as a scatterer of heat", "what_changes": "the host, in order of its own conductivity", "about": "These values are gathered from the members' own records, and the series may have further members that aren't given here. A pair of members is compared in the methods that have both. The methods disagree on it if two put it in opposite orders, each by more than any stated margin, and it's otherwise too close to tell if one is within that margin. Signs are counted likewise. A percentage is null where the mean size is within the margin. Agreement between methods doesn't show that they're right.", "quantities": [{"quantity": "the thermal resistivity that 1e20 defects per cm³ add at 300 K, in m K/kW", "methods_and_checks": ["Each value is from VASP's force constants in that method, our T-matrix for one defect, and phono3py's Boltzmann equation, with our own sum over the three lowest branches. HSE06 and PBEsol take part of their force constants from r²SCAN, so the three aren't independent. Scattering by free carriers is left out, and for dopants that give them the measured added resistivity is typically four times r²SCAN's. For other impurities r²SCAN's is typically off by a factor of 1.6, either way. Both missed our pass mark of 1.5. Defects nearly always lower the conductivity, so the tally of signs says little here."], "members": [{"member": "Al2O3", "r²SCAN": 19.6, "HSE06": 19.9, "PBEsol": 20.7}, {"member": "AlN", "r²SCAN": 8.9, "HSE06": 9.04, "PBEsol": 9.69}], "agreement": {"all methods": {"on_each_member's_sign": {"agree": 2, "disagree": 0}, "on_each_pair's_order": {"agree": 1, "disagree": 0}}, "HSE06 against r²SCAN": {"on_each_member's_sign": {"agree": 2, "disagree": 0}, "on_each_pair's_order": {"agree": 1, "disagree": 0}, "mean_difference": 0.22, "mean_absolute_difference_as_percent_of_the_mean_size": 1.5, "mean_absolute_difference_in_changes_between_members_as_percent_of_their_mean_size": 1.5}, "PBEsol against r²SCAN": {"on_each_member's_sign": {"agree": 2, "disagree": 0}, "on_each_pair's_order": {"agree": 1, "disagree": 0}, "mean_difference": 0.945, "mean_absolute_difference_as_percent_of_the_mean_size": 6.6, "mean_absolute_difference_in_changes_between_members_as_percent_of_their_mean_size": 2.9}}}, {"quantity": "the fall in the conductivity, as a mean over directions, at 300 K with 1e20 defects per cm³, in per cent", "methods_and_checks": ["Each value is from VASP's force constants in that method, our T-matrix for one defect, and phono3py's Boltzmann equation, with our own sum over the three lowest branches. HSE06 and PBEsol take part of their force constants from r²SCAN, so the three aren't independent. Scattering by free carriers is left out, and for dopants that give them the measured added resistivity is typically four times r²SCAN's. For other impurities r²SCAN's is typically off by a factor of 1.6, either way. Both missed our pass mark of 1.5. Defects nearly always lower the conductivity, so the tally of signs says little here."], "members": [{"member": "Al2O3", "r²SCAN": 43.2, "HSE06": 42.1, "PBEsol": 42.6}, {"member": "AlN", "r²SCAN": 75.1, "HSE06": 75.1, "PBEsol": 74.9}], "agreement": {"margin": 1.0, "all methods": {"on_each_member's_sign": {"agree": 2, "disagree": 0}, "on_each_pair's_order": {"agree": 1, "disagree": 0}}, "HSE06 against r²SCAN": {"on_each_member's_sign": {"agree": 2, "disagree": 0}, "on_each_pair's_order": {"agree": 1, "disagree": 0}, "mean_difference": -0.55, "mean_absolute_difference_as_percent_of_the_mean_size": 0.9, "mean_absolute_difference_in_changes_between_members_as_percent_of_their_mean_size": 3.4}, "PBEsol against r²SCAN": {"on_each_member's_sign": {"agree": 2, "disagree": 0}, "on_each_pair's_order": {"agree": 1, "disagree": 0}, "mean_difference": -0.4, "mean_absolute_difference_as_percent_of_the_mean_size": 0.7, "mean_absolute_difference_in_changes_between_members_as_percent_of_their_mean_size": 1.3}}}, {"quantity": "the guest's mean stiffness against being moved alone, as a change in per cent from that of the atom that it replaces", "methods_and_checks": ["Each value is from VASP's force constants in that method, our T-matrix for one defect, and phono3py's Boltzmann equation, with our own sum over the three lowest branches. HSE06 and PBEsol take part of their force constants from r²SCAN, so the three aren't independent. Scattering by free carriers is left out, and for dopants that give them the measured added resistivity is typically four times r²SCAN's. For other impurities r²SCAN's is typically off by a factor of 1.6, either way. Both missed our pass mark of 1.5."], "members": [{"member": "Al2O3", "r²SCAN": 111.0, "HSE06": 119.0, "PBEsol": 120.0}, {"member": "AlN", "r²SCAN": 126.0, "HSE06": 136.0, "PBEsol": 128.0}], "agreement": {"margin": 2.0, "all methods": {"on_each_member's_sign": {"agree": 2, "disagree": 0}, "on_each_pair's_order": {"agree": 1, "disagree": 0}}, "HSE06 against r²SCAN": {"on_each_member's_sign": {"agree": 2, "disagree": 0}, "on_each_pair's_order": {"agree": 1, "disagree": 0}, "mean_difference": 9.0, "mean_absolute_difference_as_percent_of_the_mean_size": 7.6, "mean_absolute_difference_in_changes_between_members_as_percent_of_their_mean_size": 13.3}, "PBEsol against r²SCAN": {"on_each_member's_sign": {"agree": 2, "disagree": 0}, "on_each_pair's_order": {"agree": 1, "disagree": 0}, "mean_difference": 5.5, "mean_absolute_difference_as_percent_of_the_mean_size": 4.6, "mean_absolute_difference_in_changes_between_members_as_percent_of_their_mean_size": 46.7}}}]}